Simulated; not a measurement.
{"formula": "BaAgTeCl", "space_group": "P4/nmm", "property": "band gap", "method": {"name": "HSE06, without phonons or spin–orbit coupling, but for the values that name the coupling", "program": "dft", "known_error": "In our tests on 80 compounds of Cu or Ag, HSE06 missed the measured gap by 0.35 eV on average, and was usually too narrow."}, "notes": ["The change that spin–orbit coupling makes to the gap is from HSE06 made self-consistent with it."], "structure": {"origin_choice": 2, "cell": {"a": 4.784, "c": 9.999}, "sites": [["Ag", "2a", 0.75, 0.25, 0], ["Ba", "2c", 0.25, 0.25, 0.3074], ["Te", "2c", 0.25, 0.25, 0.8342], ["Cl", "2b", 0.75, 0.25, 0.5]], "relaxed_in": "r²SCAN+rVV10", "starting_structure": "a calculated one, made by putting other elements into a structure from the Materials Project or the Crystallography Open Database and relaxing it with the learned potential PET-OMat"}, "values": {"band_gap_eV": 2.18, "gap_type": "direct", "valence_top_at": "Γ", "conduction_bottom_at": "Γ", "least_direct_gap_eV": 2.18, "band_gap_with_spin_orbit_eV": 1.94, "least_direct_gap_with_spin_orbit_eV": 1.94}, "ground_state": {"method": "r²SCAN+rVV10", "program": "dft", "energy_above_hull_meV_per_atom": 2, "band_gap_eV": 1.7, "band_gap_with_spin_orbit_eV": 1.49, "magnetic_order": "none"}, "run_times": {"this_property": ["HSE06 single point with band energies (8 atoms, 75 k-points, bands at 1 k-point): 10 s on 16 vCPUs (AMD EPYC).", "HSE06 single point (8 atoms, 16 k-points): 6 s on 16 vCPUs (AMD EPYC).", "HSE06+SOC single point (8 atoms, 16 k-points): 26 s on 16 vCPUs (AMD EPYC).", "Together these used 11 vCPU-minutes."]}}